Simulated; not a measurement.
{"formula": "VCrIrAl", "space_group": "F-43m", "property": "plasma frequency and Fermi velocity", "method": {"name": "r²SCAN", "program": "The DFT code and BoltzTraP2 26.3.1", "known_error": "In our tests on 28 metals, its plasma frequencies missed the measured ones by 13% in the median and were mostly too high, most of all in the magnets Fe and FeSn, at 1.7 and 2.6 times the measured."}, "notes": ["BoltzTraP2 interpolated the bands from 145 irreducible k-points. The sums over the Fermi surface are at 300 K, without spin–orbit coupling. The plasma frequency is Drude's, unscreened. All electrons are taken to have one mean free path λ, which isn't calculated. Correlations that make electrons heavier are left out.", "These are the figures of the magnetic order that is given, and can change much with that order.", "The remaining notes are on the crystal's structure and ground state.", "r²SCAN puts the magnetic metals Cr, Fe and Co too low in energy beside many of their compounds, so one that has been made can seem unstable, most of all where that element is among its competing phases.", "r²SCAN can give a metal moments that are too large, or that the real one lacks, and can choose the wrong order."], "structure": {"cell": {"a": 5.981}, "sites": [["V", "4a", 0, 0, 0], ["Cr", "4c", 0.25, 0.25, 0.25], ["Ir", "4d", 0.75, 0.75, 0.75], ["Al", "4b", 0.5, 0.5, 0.5]], "relaxed_in": "r²SCAN", "starting_structure": "a calculated one from the Open Quantum Materials Database"}, "values": {"plasma_frequency_eV": 3.76, "rms_fermi_velocity_1e5_m_per_s": 3.76, "resistivity_times_mean_free_path_1e-16_ohm_m2": 14.0, "spin_polarisation_of_current_percent": -100}, "ground_state": {"method": "r²SCAN", "program": "dft", "energy_above_hull_meV_per_atom": 48, "magnetic_order": "ferrimagnetic"}, "notes_on_the_results": {"notes": ["The mean plasma frequency is 0.00 eV for the majority spin and 3.76 eV for the minority spin, which add in squares. In these sums the two spins have 0.00 and 0.51 states per eV and atom. With one relaxation time, the current's spin polarisation is 100%, in favour of the minority spin."]}, "run_times": {"this_property": ["r²SCAN single point with band energies, 3 runs (4 atoms, 16×16×16 k-mesh, spin-polarised): from 13 s (bands at 56 k-points) to 28 s (bands at 320 k-points) on 4 vCPUs (AMD EPYC), summing to 61 s.", "BoltzTraP2, band interpolation and Boltzmann transport, 2 runs (4 atoms, 8 bands): 6 s (56 irreducible k-points) and 6 s (145 irreducible k-points) on 4 vCPUs (AMD EPYC).", "Together these used 4.9 vCPU-minutes."]}}